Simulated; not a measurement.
{"film": "amorphous Ga₂O₃", "defect": "one added H", "series": "Added H atoms in amorphous Ga₂O₃, from site to site", "method": "Plane-wave PAW DFT in our DFT code, at the one k-point (¼, ¼, ¼) and at the film's own fixed lattice. r²SCAN found the structures, with the middle of a smooth cutoff at 330 eV in the searches and then at 540 eV. HSE06, DD-PBE0 and HISS are single points at those structures, at 510 eV. DD-PBE0 has 1/ε∞ = 0.307 of exact exchange, by the film's calculated ε∞, and HISS is a double range-separated hybrid. An even number of electrons was relaxed without spin, and then tested for a lower magnetic state in r²SCAN, but in the hybrids only at saddles with a narrow gap. \"HSE06, relaxed\" is no single point, but has each structure converged again in HSE06. At each charge DFT relaxed starting structures about the site, and for a full shell that stayed there a learned potential proposed more. The lowest form at the site was taken, which needn't be the lowest in the cell. Where hops were searched, it then settled, step by step, into any lower minimum that it reaches with its electrons kept, either over less than 0.2 eV or, if that minimum is no hop away, by a way no higher than its lowest hop. Values are for the settled form unless they say otherwise. H was searched throughout one sphere, of radius 3.5 Å about an O, so its forms lie at different places. At +1 it's a hydroxyl. At −1 it was searched as H⁻ on metal, and separately as a hydroxyl beside two electrons that metals trap within 4.2 Å of the H, and a level takes the lower of those in each method unless it says otherwise. That second search mostly began by drawing two metals together as the O between them made way. It had no learned potential, hops or settling, so how fast its form arises is unknown, and charge 0 wasn't started from it. A hop moves an O or H by over 1.5 Å to another site, or changes what an H is bonded to. It keeps any trapped electrons at every minimum and saddle on its way, and in r²SCAN has a barrier back of at least 0.15 eV. Its barrier is r²SCAN's highest saddle over the start, with no zero-point energy or correction for images. Where it has several, those within 0.1 eV of that one were tested too, and some lower ones, as where its prefactor is large. Its rate adds the waiting time over any of them that lengthens the wait by a quarter or more in some method. An untested one may still be the slowest. A rate is along that one way, and counts no time in any minimum but the start. A hop's end may fall further. A single hop may be undone, so these aren't the activation energies of diffusion. Climbing-image nudged elastic bands (NEBs) ran towards the likeliest neighbouring minima. A saddle was sought at each hump, and any that converged was relaxed down both sides, until saddles, or NEBs with no hump, joined the two ends, or a few rounds had run. The lowest hops found are given, with each sort of end in turn. Rates are from harmonic transition-state theory with quantum modes and no thermal expansion, times Skodje and Truhlar's tunnelling factor for a parabolic barrier. A prefactor is one saddle's rate divided by exp(−barrier/kT), so it includes the zero-point energy, which the barrier leaves out. Every method's rate has r²SCAN's prefactor, in which any other mode within 15 cm⁻¹ of zero counts as 15. The modes are the whole cell's, at the lower cutoff. Structures and charges are r²SCAN's. In, Ga and Zn count as bonded to O within 2.65, 2.35 and 2.5 Å, and to H within 2.45, 2.2 and 2.25. A bond to O is broken or made if it passes that by 0.15 Å on both sides. Coordinates are in Å from the O, the vacant site, the H or the middle of two H.", "film's_making": "The film is modelled by 8 cubic, periodic and stoichiometric cells of 180 atoms, with no surface and no hydrogen of their own. A learned potential cooled each from a melt, at 10 K/ps from 1,900 to 700 K, at no pressure. r²SCAN relaxed the cells to zero pressure, though a cube keeps a shear stress of about 1 GPa, and aged them: it put a vacancy (neutral, and +2) or a proton at each O, or a hydride beside each metal atom, relaxed, undid that and relaxed again, and kept any form that was over 0.04 eV lower with no O–O or metal–metal bond. A wider search can still find lower ones. A sputtered or ALD film isn't made so, and its structure may differ.", "known_errors": "At 34 sites r²SCAN's search was repeated with twice the effort and another seed. Of their 50 lowest barriers, 37 stayed within 0.05 eV. The rest moved by a median of 24%, and three several-fold, mostly as the defect began in another form. At the full cutoff and with opposite finite differences, 12 hops' r²SCAN prefactors moved by 0.08 of a decade (root mean square; 20%), but the harmonic approximation itself wasn't tested. Converged again in cells eight times as large, in r²SCAN at the lower cutoff, 61 barriers moved by 0.10 eV (root mean square; 12% of their mean), and most where the defect rearranges the film widely. Nine more had saddles whose filled level lay over r²SCAN's conduction edge or within 0.3 eV of it, and at least four of those ionised. Even with their electrons kept at the defect, the nine fell by 25% on average (17% in HSE06 at those structures), and two by over 75%. At the same structures, 31 r²SCAN barriers differed in VASP by 0.05 eV (root mean square; 6%). Against the RPA at the same structures, 36 barriers of defects with H were on average 12% lower in r²SCAN, and 7 to 8% in HSE06 and DD-PBE0, while HISS's scattered by 12%. For 24 of bare vacancies, the root mean square difference was 5% in HSE06 and DD-PBE0, 10% in r²SCAN and 14% in HISS. ", "lab_check": "We found no measurement of single hops in a film, or of H⁻'s, so only H⁺'s long-range diffusion was tested. For H⁺ in crystalline In₂O₃, HSE06's diffusivity at 450 °C was 6 times the measured one, within our bar of 30 times, but its activation energy was 44% (0.21 eV) too high, which misses our bar of 25%. In amorphous InGaZnO₄, HSE06's diffusivity (a geometric mean of eight cells) was off from four measured ones by a factor of 12 (from the logarithms' root mean square), within the bar of 30, being about 12 times too low at 100 °C and 19 times too high at 400. Its activation energy was 54% (0.44 eV) over the slope through those four, which misses the bar of 25%, and the other methods' were 46 to 68% over. The search was widened after the first comparison, in which HSE06 had a factor of 14 and 61%. The four are from one study, by way of a later paper's figure, of films rich in H whose ratio we took to be 1:1:1, and don't lie on one line: deuterium's slope up to 200 °C is 0.89 eV, and H's from 300 °C is 1.29. In crystalline ZnO, where we set no bar as measured slopes disagree, HSE06's diffusivity at 300 °C was about 85 times two measured ones, which traps may lower. Models of films' anneals and transistors' drift that were built on like calculations have missed their tests against measurements.", "cell": {"atoms": "Ga72 O108", "side_Å": 12.95, "film's_density_g/cm³": 5.26}, "site": "cell 1, site 107, an O that was chosen at random, apart from its cell's others", "charges": [{"charge": "+1", "start": {"hydrogen_is": "a hydroxyl", "hydrogen": [{"nearest_O_Å": 0.985, "next_O_Å": 1.97, "between_those_O_Å": 2.93, "nearest_O's_metals": "Ga at 1.89 Å (4 O), Ga at 1.99 Å (5 O)", "Bader_charge_e": 0.63}]}, "search": "19 relaxations at neighbouring places, 59 NEBs and 69 saddles", "hops": [{"hop": "the proton moves to another O", "saddles_on_the_way": 1, "H_moves_Å": [1.01], "film's_change": {"furthest_move": "O by 0.63 Å", "move_over_0.5_Å": "1 O", "bonds_broken": "3 Ga–O", "bonds_made": "4 Ga–O"}, "saddle": {"its_unstable_mode_moves_most": "H", "hydrogen": [{"nearest_O_Å": 1.192, "next_O_Å": 1.32, "between_those_O_Å": 2.5, "nearest_O's_metals": "Ga at 1.86 Å (4 O), Ga at 1.91 Å (4 O)", "Bader_charge_e": 0.63}], "atoms_within_3.5_Å_of_the_moving_H_xyz": "H 0.00 0.00 0.00; O -0.02 -0.10 1.19; O 0.12 -0.13 -1.31; Ga -0.05 -2.00 -1.46; Ga 0.69 -1.85 1.51; O 1.28 -2.30 -0.17; Ga -0.92 1.10 2.28; Ga -0.87 1.03 -2.35; O -1.79 -1.98 -0.75; O -0.61 2.65 -1.51; O -2.28 1.88 1.24; O 2.15 2.43 -0.01; O 3.20 -0.41 0.50; O -2.63 0.67 -1.86", "imaginary_wavenumber_cm⁻¹": 945}, "end": {"hydrogen_is": "a hydroxyl", "hydrogen": [{"nearest_O_Å": 0.979, "next_O_Å": 2.25, "between_those_O_Å": 3.18, "nearest_O's_metals": "Ga at 1.88 Å (4 O), Ga at 1.99 Å (4 O)", "Bader_charge_e": 0.62}]}, "end_over_the_start_eV": {"r²SCAN": 0.08, "HSE06": 0.07, "DD-PBE0": 0.08, "HISS": 0.13, "HSE06, relaxed": 0.07}, "barrier_eV": {"r²SCAN": 0.37, "HSE06": 0.38, "DD-PBE0": 0.42, "HISS": 0.5, "HSE06, relaxed": 0.38}, "barrier's_range_across_methods": {"eV": 0.13, "percent_of_their_mean": 31}, "zero-point_change_eV": -0.14, "rates": {"100 °C": {"prefactor_THz": 480.0, "log10_of_the_rate_per_second": {"r²SCAN": 9.7, "HSE06": 9.6, "DD-PBE0": 9.0, "HISS": 7.9, "HSE06, relaxed": 9.6}, "range_in_decades": 1.7, "H's_rate_over_D's": 5.0}, "250 °C": {"prefactor_THz": 120.0, "log10_of_the_rate_per_second": {"r²SCAN": 10.5, "HSE06": 10.4, "DD-PBE0": 10.0, "HISS": 9.3, "HSE06, relaxed": 10.5}, "range_in_decades": 1.2, "H's_rate_over_D's": 3.1}, "400 °C": {"prefactor_THz": 59.0, "log10_of_the_rate_per_second": {"r²SCAN": 11.0, "HSE06": 10.9, "DD-PBE0": 10.6, "HISS": 10.0, "HSE06, relaxed": 11.0}, "range_in_decades": 1.0, "H's_rate_over_D's": 2.4}}}, {"hop": "the proton moves to another O", "saddles_on_the_way": 2, "H_moves_Å": [3.8], "film's_change": {"furthest_move": "O by 0.93 Å", "move_over_0.5_Å": "6 O", "bonds_broken": "5 Ga–O", "bonds_made": "4 Ga–O"}, "saddle": {"its_unstable_mode_moves_most": "H", "hydrogen": [{"nearest_O_Å": 1.177, "next_O_Å": 1.24, "between_those_O_Å": 2.38, "nearest_O's_metals": "Ga at 1.86 Å (4 O), Ga at 1.94 Å (5 O)", "Bader_charge_e": 0.62}], "atoms_within_3.5_Å_of_the_moving_H_xyz": "H 0.00 0.00 0.00; O 1.12 0.20 -0.30; O -1.22 -0.18 -0.07; Ga 0.27 0.60 -2.01; Ga 1.82 1.11 1.15; Ga -1.53 -1.97 0.23; Ga -2.36 1.08 -0.77; O -0.24 -2.23 1.57; Ga 1.58 -2.03 1.18; O 1.77 -0.46 2.19; O 0.09 -1.22 -2.59; O 0.50 2.53 -1.33; O 0.69 2.53 1.60; O -1.56 1.05 -2.44; O 1.84 -2.51 -0.55; Ga -0.28 3.24 0.17; O -2.07 2.67 0.12; O -1.31 0.05 3.16", "imaginary_wavenumber_cm⁻¹": 503}, "end": {"hydrogen_is": "a hydroxyl", "hydrogen": [{"nearest_O_Å": 0.983, "next_O_Å": 1.7, "between_those_O_Å": 2.66, "nearest_O's_metals": "Ga at 1.88 Å (4 O), Ga at 2.02 Å (6 O)", "Bader_charge_e": 0.61}]}, "end_over_the_start_eV": {"r²SCAN": -0.26, "HSE06": -0.38, "DD-PBE0": -0.42, "HISS": -0.5, "HSE06, relaxed": -0.38}, "barrier_eV": {"r²SCAN": 0.48, "HSE06": 0.36, "DD-PBE0": 0.32, "HISS": 0.25, "HSE06, relaxed": 0.36}, "barrier's_range_across_methods": {"eV": 0.23, "percent_of_their_mean": 65}, "zero-point_change_eV": -0.06, "other_saddles_that_slow_it": [{"over_r²SCAN's_highest_eV": {"r²SCAN": -0.07, "HSE06": -0.08, "DD-PBE0": -0.09, "HISS": -0.1}, "imaginary_wavenumber_cm⁻¹": 201, "zero-point_change_eV": 0.04, "prefactor_THz": {"100 °C": 0.63, "250 °C": 0.8, "400 °C": 0.89}}], "rates": {"100 °C": {"prefactor_THz": 12.0, "log10_of_the_rate_per_second": {"r²SCAN": 6.1, "HSE06": 7.8, "DD-PBE0": 8.4, "HISS": 9.5, "HSE06, relaxed": 7.8}, "range_in_decades": 3.3, "H's_rate_over_D's": 1.8}, "250 °C": {"prefactor_THz": 5.5, "log10_of_the_rate_per_second": {"r²SCAN": 7.8, "HSE06": 8.9, "DD-PBE0": 9.4, "HISS": 10.1, "HSE06, relaxed": 8.9}, "range_in_decades": 2.4, "H's_rate_over_D's": 1.6}, "400 °C": {"prefactor_THz": 3.6, "log10_of_the_rate_per_second": {"r²SCAN": 8.6, "HSE06": 9.5, "DD-PBE0": 9.9, "HISS": 10.5, "HSE06, relaxed": 9.5}, "range_in_decades": 1.8, "H's_rate_over_D's": 1.5}}, "notes": ["Its rates, and H's over D's (in r²SCAN), count the other saddle given too, while the barrier and the prefactor beside them are those of r²SCAN's highest alone. A height over it is from single points at both saddles, as the search left them, with spin tested only at a narrow gap. Relaxed HSE06 takes HSE06's."]}, {"hop": "the proton moves to another O", "saddles_on_the_way": 1, "H_moves_Å": [1.36], "film's_change": {"furthest_move": "O by 0.37 Å", "bonds_made": "1 Ga–O"}, "saddle": {"its_unstable_mode_moves_most": "H", "hydrogen": [{"nearest_O_Å": 1.224, "next_O_Å": 1.23, "between_those_O_Å": 2.34, "nearest_O's_metals": "Ga at 1.88 Å (4 O), Ga at 1.94 Å (5 O), Ga at 2.20 Å (6 O)", "Bader_charge_e": 0.62}], "atoms_within_3.5_Å_of_the_moving_H_xyz": "H 0.00 0.00 0.00; O -0.52 0.56 -0.95; O 0.34 -1.07 0.50; Ga -1.24 -1.24 -1.08; Ga 2.25 -1.01 0.11; Ga -0.22 -0.96 2.28; O -0.78 0.75 2.34; O 2.22 0.65 -1.18; O 2.40 0.41 1.38; O -2.59 -1.07 0.20; Ga 0.91 1.08 -2.54; Ga -1.66 1.93 -1.56; Ga 2.46 1.88 0.17; O -0.49 -2.71 -1.86; O 0.64 -0.66 -3.27; O 2.43 -2.11 -1.37", "imaginary_wavenumber_cm⁻¹": 960}, "end": {"hydrogen_is": "a hydroxyl", "hydrogen": [{"nearest_O_Å": 0.996, "next_O_Å": 1.71, "between_those_O_Å": 2.54, "nearest_O's_metals": "Ga at 1.91 Å (4 O), Ga at 2.06 Å (6 O)", "Bader_charge_e": 0.62}]}, "end_over_the_start_eV": {"r²SCAN": 0.59, "HSE06": 0.57, "DD-PBE0": 0.56, "HISS": 0.59, "HSE06, relaxed": 0.57}, "barrier_eV": {"r²SCAN": 0.78, "HSE06": 0.77, "DD-PBE0": 0.78, "HISS": 0.82, "HSE06, relaxed": 0.77}, "barrier's_range_across_methods": {"eV": 0.05, "percent_of_their_mean": 6}, "zero-point_change_eV": -0.12, "rates": {"100 °C": {"prefactor_THz": 310.0, "log10_of_the_rate_per_second": {"r²SCAN": 4.0, "HSE06": 4.1, "DD-PBE0": 3.9, "HISS": 3.4, "HSE06, relaxed": 4.0}, "range_in_decades": 0.6, "H's_rate_over_D's": 4.0}, "250 °C": {"prefactor_THz": 100.0, "log10_of_the_rate_per_second": {"r²SCAN": 6.5, "HSE06": 6.6, "DD-PBE0": 6.5, "HISS": 6.1, "HSE06, relaxed": 6.5}, "range_in_decades": 0.5, "H's_rate_over_D's": 2.8}, "400 °C": {"prefactor_THz": 57.0, "log10_of_the_rate_per_second": {"r²SCAN": 7.9, "HSE06": 8.0, "DD-PBE0": 7.9, "HISS": 7.6, "HSE06, relaxed": 8.0}, "range_in_decades": 0.4, "H's_rate_over_D's": 2.3}}}]}, {"charge": "−1", "start": {"hydrogen_is": "H on metal", "hydrogen": [{"nearest_O_Å": 2.28, "its_metals": "Ga at 1.55 Å (3 O)", "Bader_charge_e": -0.45}]}, "search": "22 relaxations at neighbouring places, 17 NEBs and 20 saddles", "ionising": "It can give electrons to the conduction band, as it becomes a hydroxyl. In r²SCAN the lowest such way found has its top 1.71 eV over the start. That is only an upper bound, and has no rate, since the band lies well over its true edge at this k-point.", "hops": [{"hop": "from H on metal to a hydroxyl", "saddles_on_the_way": 1, "H_moves_Å": [2.43], "film's_change": {"furthest_move": "O by 0.86 Å", "move_over_0.5_Å": "1 O and 1 Ga", "bonds_broken": "1 Ga–O"}, "saddle": {"its_unstable_mode_moves_most": "H", "hydrogen": [{"nearest_O_Å": 1.614, "its_metals": "Ga at 1.54 Å (3 O)", "Bader_charge_e": -0.08}], "atoms_within_3.5_Å_of_the_moving_H_xyz": "H 0.00 0.00 0.00; Ga -1.05 0.92 0.65; O 1.41 -0.70 -0.37; Ga 1.18 -2.47 -0.35; O -0.33 -1.78 2.34; O -2.35 1.77 -0.45; O 2.15 0.01 2.07; O -1.66 0.82 2.43; O -0.53 2.81 1.09; Ga 3.07 -0.36 0.31; O -0.45 -3.31 -0.09; Ga 1.47 -1.56 2.59", "imaginary_wavenumber_cm⁻¹": 105}, "end": {"hydrogen_is": "a hydroxyl", "hydrogen": [{"nearest_O_Å": 1.012, "next_O_Å": 2.56, "between_those_O_Å": 2.64, "nearest_O's_metals": "Ga at 1.88 Å (5 O), Ga at 1.92 Å (5 O)", "Bader_charge_e": 0.5}], "trapped_electrons": {"of_the_highest_filled_level": "Ga with 3 O has 36% (and gains 1.06 e)"}}, "end_over_the_start_eV": {"r²SCAN": 0.31, "HSE06": 0.24, "DD-PBE0": 0.23, "HISS": 0.23}, "barrier_eV": {"r²SCAN": 0.65, "HSE06": 0.59, "DD-PBE0": 0.55, "HISS": 0.46}, "barrier's_range_across_methods": {"eV": 0.19, "percent_of_their_mean": 34}, "zero-point_change_eV": 0.02, "rates": {"100 °C": {"prefactor_THz": 1.6, "log10_of_the_rate_per_second": {"r²SCAN": 3.4, "HSE06": 4.2, "DD-PBE0": 4.8, "HISS": 6.0}, "range_in_decades": 2.6, "H's_rate_over_D's": 1.5}, "250 °C": {"prefactor_THz": 1.7, "log10_of_the_rate_per_second": {"r²SCAN": 6.0, "HSE06": 6.5, "DD-PBE0": 7.0, "HISS": 7.8}, "range_in_decades": 1.9, "H's_rate_over_D's": 1.3}, "400 °C": {"prefactor_THz": 1.7, "log10_of_the_rate_per_second": {"r²SCAN": 7.4, "HSE06": 7.8, "DD-PBE0": 8.2, "HISS": 8.8}, "range_in_decades": 1.4, "H's_rate_over_D's": 1.2}}, "notes": ["At the saddle, a run in relaxed HSE06 failed."]}, {"hop": "H moves among the metals", "saddles_on_the_way": 1, "H_moves_Å": [3.93], "film's_change": {"furthest_move": "O by 1.02 Å", "move_over_0.5_Å": "3 O and 1 Ga", "bonds_broken": "1 Ga–O", "bonds_made": "1 Ga–O"}, "saddle": {"its_unstable_mode_moves_most": "H", "hydrogen": [{"nearest_O_Å": 2.385, "its_metals": "Ga at 1.54 Å (4 O)", "Bader_charge_e": -0.33}], "atoms_within_3.5_Å_of_the_moving_H_xyz": "H 0.00 0.00 0.00; Ga -0.51 -0.14 1.45; O 1.03 -1.61 1.42; O -2.26 0.61 0.69; O -0.50 1.31 -2.24; O 2.36 1.12 -0.64; O -0.34 1.75 2.16; Ga 1.30 1.79 -2.00; O 0.50 -1.50 -2.54; Ga -0.74 -0.29 -3.15; O -1.20 -0.43 3.25", "imaginary_wavenumber_cm⁻¹": 60}, "end": {"hydrogen_is": "H on metal", "hydrogen": [{"nearest_O_Å": 2.314, "its_metals": "Ga at 1.65 Å (4 O), Ga at 1.97 Å (5 O)", "Bader_charge_e": -0.45}]}, "end_over_the_start_eV": {"r²SCAN": 0.66, "HSE06": 0.66, "DD-PBE0": 0.69, "HISS": 0.72}, "barrier_eV": {"r²SCAN": 0.87, "HSE06": 0.84, "DD-PBE0": 0.83, "HISS": 0.82}, "barrier's_range_across_methods": {"eV": 0.04, "percent_of_their_mean": 5}, "zero-point_change_eV": 0.0, "rates": {"100 °C": {"prefactor_THz": 4.1, "log10_of_the_rate_per_second": {"r²SCAN": 0.9, "HSE06": 1.2, "DD-PBE0": 1.4, "HISS": 1.5}, "range_in_decades": 0.6, "H's_rate_over_D's": 1.1}, "250 °C": {"prefactor_THz": 4.4, "log10_of_the_rate_per_second": {"r²SCAN": 4.3, "HSE06": 4.5, "DD-PBE0": 4.6, "HISS": 4.7}, "range_in_decades": 0.4, "H's_rate_over_D's": 1.1}, "400 °C": {"prefactor_THz": 4.5, "log10_of_the_rate_per_second": {"r²SCAN": 6.2, "HSE06": 6.3, "DD-PBE0": 6.4, "HISS": 6.5}, "range_in_decades": 0.3, "H's_rate_over_D's": 1.1}}}], "notes": ["At the start, relaxing in HSE06 led to another structure, with a move of 0.7 Å, so that has no value."]}], "note_on_the_runs": "A run of rough relaxations has up to four, with the time of all and the steps of the longest.", "run_times": ["rough r²SCAN relaxations of a search, in our DFT code, 11 runs (181 atoms): 148 to 521 s each on 8 vCPUs (AMD EPYC).", "rough r²SCAN bands, with their saddles and descents, in our DFT code, 76 runs (181 atoms): 154 to 3,189 s each on 8 vCPUs (AMD EPYC, Intel Xeon).", "r²SCAN saddle search and single point, in our DFT code, 6 runs (181 atoms): 336 to 1,162 s each on 8 vCPUs (AMD EPYC).", "single points in HSE06, DD-PBE0, HISS, with the search for lower states, in our DFT code, 10 runs (181 atoms): 36 to 77 s each on one H200.", "HSE06 saddle search and single point, in our DFT code, 4 runs (181 atoms): 26 to 35 s each on one H200.", "r²SCAN relaxation and single point, in our DFT code, 5 runs (181 atoms): 233 to 352 s each on 8 vCPUs (AMD EPYC).", "HSE06 relaxation and single point, in our DFT code, 5 runs (181 atoms): 27 to 41 s each on one H200.", "the whole cell's rough r²SCAN force constants, by finite differences, in our DFT code, 7 runs (181 atoms): 176 to 211 s each on one H200.", "the whole cell's rough r²SCAN force constants, by finite differences, in our DFT code (181 atoms): 228 s on one H100.", "single points in r²SCAN, HSE06, DD-PBE0, HISS, with the search for lower states, in our DFT code, 2 runs (181 atoms): 39 to 42 s each on one H100."]}